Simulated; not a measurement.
{"formula": "TmZnGa", "space_group": "P6_3/mmc", "property": "plasma frequency and Fermi velocity", "method": {"name": "r²SCAN", "program": "Our DFT code and BoltzTraP2 26.3.1", "known_error": "In our tests on 28 metals, its plasma frequencies missed the measured ones by 13% in the median and were mostly too high, most of all in the magnets Fe and FeSn, at 1.7 and 2.6 times the measured."}, "notes": ["BoltzTraP2 interpolated the bands from 135 irreducible k-points. The sums over the Fermi surface are at 300 K, without spin–orbit coupling. The plasma frequency is Drude's, unscreened. All electrons are taken to have one mean free path λ, which isn't calculated. Correlations that make electrons heavier are left out.", "The remaining notes are on the crystal's structure and ground state.", "A real form can lie above another if it is made at high pressure or temperature. DFT can also misrank two forms, as r²SCAN puts rutile above anatase, and hcp Co above bcc.", "Tm is calculated as trivalent, with its 4f electrons held in the core, so their moment and levels are left out. Its PAW file is pslibrary's, regenerated with an added f projector that was set by agreement with VASP."], "caution": "The crystal's structure or ground state is in some doubt; see the notes after the results.", "values": {"plasma_frequency_eV": 4.11, "rms_fermi_velocity_1e5_m_per_s": 5.9, "resistivity_times_mean_free_path_1e-16_ohm_m2": 19.3, "lowest_plasma_frequency_eV": 2.68, "highest_plasma_frequency_eV": 4.67, "resistivity_times_mean_free_path_along_best_axis_1e-16_ohm_m2": 16.0, "resistivity_times_mean_free_path_along_worst_axis_1e-16_ohm_m2": 33.2}, "structure": {"cell": {"a": 4.314, "c": 7.13}, "sites": [["Tm", "2a", 0, 0, 0], ["Zn", "2c", "1/3", "2/3", 0.25], ["Ga", "2d", "1/3", "2/3", 0.75]], "relaxed_in": "r²SCAN", "starting_structure": "a calculated one from the Materials Project"}, "ground_state": {"method": "r²SCAN", "program": "our DFT code", "energy_above_hull_meV_per_atom": 34, "magnetic_order_without_4f_moments": "none"}, "notes_on_the_results": {"notes": ["The plasma frequency is 4.67 eV in the ab plane and 2.68 along c, with a root mean square of 4.11. On their own k-mesh, these sums have 0.36 states per eV and atom at the Fermi level.", "The resistivity times λ is 16.0 × 10⁻¹⁶ Ω m² in the ab plane and 33.2 along c, with a harmonic mean of 19.3.", "The remaining notes are on the crystal's structure and ground state.", "The crystal lies 34 meV per atom above another structure of this formula, one built by analogy with a form of ErZnGa, in space group P6_3mc."]}, "run_times": {"this_property": ["Our DFT code, r²SCAN single point with band energies, 2 runs (6 atoms, 486 k-points): 11 s (bands at 64 k-points) and 14 s (bands at 135 k-points) on 4 vCPUs (AMD EPYC).", "Our DFT code, r²SCAN single point with band energies (6 atoms, 486 k-points, bands at 320 k-points): 8 s on 16 vCPUs (AMD EPYC).", "BoltzTraP2, band interpolation and Boltzmann transport, 2 runs (6 atoms, 6 bands): 15 s (135 irreducible k-points) and 18 s (64 irreducible k-points) on 4 vCPUs (AMD EPYC).", "Together these used 6.0 vCPU-minutes."]}}